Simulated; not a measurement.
{"formula": "BeSe", "space_group": "P6_3/mmc", "property": "refractive index and optical absorption", "method": {"name": "r²SCAN by independent particles, moved to HSE06's gap, without excitons, local fields, phonons or spin–orbit coupling", "program": "dft", "known_error": "In our tests on 54 crystals with direct gaps over 1.2 eV, it missed the refractive index measured below the gap by 3% on average, while Abbe numbers were about a quarter too high, and absorption near the edge was often only half the measured."}, "notes": ["The onsets share the error of HSE06's gap. In our tests on 150 semiconductors to which it gave 1 to 4 eV, HSE06 missed the measured gap by 0.3 eV on average, and was up to about 1 eV too narrow in ionic ones."], "caution": "Some of these results are doubtful; see the notes after them.", "structure": {"cell": {"a": 3.514, "c": 5.549}, "sites": [["Be", "2a", 0, 0, 0], ["Se", "2c", "1/3", "2/3", 0.25]], "relaxed_in": "r²SCAN", "starting_structure": "a calculated one from the Open Quantum Materials Database"}, "values": {"refractive_index_at_long_wavelengths": 3.15, "electronic_permittivity": 9.94, "refractive_index_at_589_nm": 3.41, "refractive_index_at_589_nm_by_polarisation": {"across c": 3.35, "along c": 3.52}, "birefringence_at_long_wavelengths": 0.126, "birefringence_at_589_nm": 0.169, "abbe_number": null, "onset_of_direct_absorption_at_1_per_μm_eV": 3.68, "onset_above_band_gap_eV": 2.61, "onset_of_direct_absorption_at_10_per_μm_eV": 3.72, "direct_absorption_at_589_nm_per_μm": 0, "efficiency_of_an_ideal_solar_cell_0.5_μm_thick_by_direct_absorption_percent": 0.1}, "measured": ["Measured on BeSe (F-43m): electronic permittivity 6.1."], "ground_state": {"method": "r²SCAN", "program": "dft", "energy_above_hull_meV_per_atom": 565, "magnetic_order": "none"}, "notes_on_the_results": {"notes": ["Every transition is moved up by 0.27 eV, which makes the least direct gap 3.27 eV, as in HSE06. The band gap in HSE06 is 1.07 eV, and without phonons nothing is absorbed between the two.", "The transition across r²SCAN's least direct gap, at Γ, is forbidden or nearly so: its Kane energy 2|p|²/m is under 0.01 eV. The first transition at that point whose mean Kane energy is 1 eV or more lies 0.50 eV higher.", "Direct absorption that is under 1 per μm, but can still matter in a thick piece, begins at the least direct gap of 3.27 eV.", "The polarisations' onsets lie close together: their spread, from where one reaches 1 per μm to where all do, is 0.06 eV.", "Up to 10 eV, the mean ε₂, smoothed, has peaks of 19 at 4.0 eV, 25 at 5.5 eV and 15 at 7.0 eV.", "The mean index rises by 0.2221 from 656 to 486 nm, for an Abbe number of 10.9, which doesn't count, since with phonons the crystal would absorb some of that light across its indirect gap.", "Sunlight (AM1.5G) offers 44.9 mA/cm² above the band gap of 1.07 eV, of which a film 500 nm thick on a mirror, with no reflection at its front, absorbs 0.2 by direct transitions. With only the radiative loss of a perfect absorber with that gap, a film's efficiency would be 0.1%. With so indirect a gap a real film also absorbs with a phonon's help, as silicon does, and could be far more efficient.", "The remaining notes are on the crystal's structure and ground state.", "The crystal lies 565 meV per atom above another structure of this formula, one from the Materials Project in space group F-43m.", "At its size, the gap in r²SCAN is typically 20 to 40% too narrow, by our tests, and can be under half the real one."]}, "run_times": {"this_property": ["HSE06 single point with band energies (4 atoms, 320 k-points, bands at 2 k-points): 10 s on 16 vCPUs (AMD EPYC).", "r²SCAN single point with independent-particle optics, 2 runs (4 atoms, 700 k-points): 4 s (1 k-point for the optics, 8 empty bands) and 33 s (14 empty bands) on 4 vCPUs (AMD EPYC).", "Together these used 5.1 vCPU-minutes."]}}